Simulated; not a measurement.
{"material": "amorphous SiO₂/largely crystalline HfO₂ with an oxide layer of B, at 3.6×10¹⁴ cations/cm²", "family": "thinner and thicker dipole layers between amorphous silica and largely crystalline hafnia", "design": {"dopant": "B", "codopant": null, "share": 50, "cations": 4}, "added_cations_1e14_per_cm2": {"B": 3.63}, "method": "Learned potentials made this structure. NEP89 quenched the two films, and PET-MAD relaxed them, and then, with every mass set to 25 u, melted the middle of the stack at 5000 K, held it at 3200 K for 4.5 ps, cooled it to 1400 K in 9 ps and then to 100 K, and relaxed it. r²SCAN at 500 eV (PAW, Γ point, dipole correction) then relaxed it for up to 12 steps, towards 0.12 eV/Å. Atoms tagged 0 stayed where the potentials put them, and those tagged 2 moved as one body. The undoped stacks' and crystalline oxides' values were calculated beforehand in the DFT code, with the same PAW files. A threshold shift is the vacuum step of a blank, which is the same stack with a layer of HfO₂, less this stack's. The blank's layer has as many cations as this one. What HSE06 adds to the blank is taken from a blank with eight. No cell was tested for whether bonds still join the silica to the hafnia.", "check_against_measurements": "At this dose the method failed its check. With La, Al and Y, mean shifts from the blank were 0.165 V off, where predicting no shift gives 0.166, though the three came out in the measured order. From the stack with no layer, which wasn't the check's zero, they were 0.05 V off. The measured values were interpolated or scaled from other doses, and the other elements and quantities are unchecked at this one. No measured shift was compared for B.", "limits": "There is no silicon channel, gate metal or fixed charge, and the layer was put at the interface by hand. The potentials have no explicit long-range electrostatics. PET-MAD's energies favour large dipoles more than r²SCAN's do, so it probably exaggerates differences between layers. The slab's free faces can set its gap. The melt's height is fixed by an assumed volume for each oxide, which the added thickness mostly repeats.", "note": "This is one small glass. Its step scatters from glass to glass by 0.6 to 1.2 V, depending on the layer, so only the mean of many is a prediction. A state's shares are as the DFT code divides it among the atoms, and another division would give other shares.", "zero_of_the_shifts": "The blank only adds HfO₂ to HfO₂, which should shift nothing, yet its vacuum step lies 0.21 ± 0.05 V from that of the stack with no layer, for an unknown cause. So the zero of these shifts is unsure by about that much, and those from the blank were mostly more negative than the measured ones. This layer's mean shift is negative from the blank and positive from the stack with no layer, so the calculation doesn't show which way it moves a threshold.", "threshold_shift_of_all_cells_V": {"mean": -0.098, "standard_error": 0.08, "cells": 127, "mean_from_the_stack_with_no_layer": 0.111}, "r2SCAN": {"vacuum_step_hafnia_less_silica_eV": -1.67, "slab_gap_eV": 3.83, "highest_filled_state_shares": {"O": 0.95, "Si": 0.0, "Hf": 0.03, "B": 0.02}, "lowest_empty_state_shares": {"O": 0.35, "Si": 0.0, "Hf": 0.65, "B": 0.0}, "threshold_shift_V": 0.55, "largest_force_left_eV_per_angstrom": 0.039, "dopants": {"B": {"effective_coordination_number": 2.99, "oxygen_bond_angstrom": 1.379, "share_of_its_oxygens_on_Si": 0.17, "share_of_its_oxygens_on_Hf": 0.83}}, "Si_O_Si_bridges": 46, "oxygens_on_one_Si": 4, "O_O_bonds": 0}, "HSE06_on_that_structure": {"vacuum_step_hafnia_less_silica_eV": -1.807, "slab_gap_eV": 4.959}, "structure_from_the_learned_potentials": {"cell_angstrom": [10.5, 10.5, 28.0], "elements": "O O O O Si O O Si O O O Si O O Si O O Si O O O O O O O O O O Si O Si O Si O O Si O Si O O O O Si O Si O O Si O O Si Si Si O O Si O O O O O Si Si O Si Si O Si Si Si O O O O O O O O O O O Hf Hf O Hf Hf O O O O O O O O O O O O O Hf O Hf O Hf O O O Hf O O O O Hf O O O O O Hf O Hf O Hf Hf Hf Hf Hf Hf Hf Hf O O O Hf Hf O O Hf O O O Hf O Hf O B B B O O O O B O", "tags": "1011110101001111001100110100100110001000100101010101011100000001010010011121111122212121112221212222221212111222111122121121111121221222222211121111111111", "positions_angstrom": [[1.053, 2.125, 9.847], [8.316, 8.392, 5.656], [5.263, 4.414, 11.793], [2.3, 0.76, 12.157], [1.968, 2.317, 12.581], [8.952, 5.018, 12.978], [6.318, 6.711, 5.477], [4.239, 3.624, 10.778], [1.421, 1.264, 5.731], [6.654, 0.626, 10.542], [6.534, 1.057, 6.156], [5.37, 5.598, 6.169], [4.455, 9.762, 10.489], [7.033, 6.348, 11.876], [9.411, 8.97, 13.056], [0.4, 2.656, 12.213], [9.181, 1.003, 5.797], [1.27, 0.757, 9.028], [8.288, 10.013, 12.521], [9.246, 1.119, 10.754], [0.269, 9.429, 5.932], [5.67, 9.144, 5.964], [9.34, 7.559, 12.35], [3.433, 7.494, 9.316], [2.613, 5.385, 7.772], [5.169, 6.174, 13.824], [7.86, 4.992, 8.333], [8.038, 2.604, 7.514], [5.519, 5.976, 12.266], [3.978, 0.631, 5.932], [2.709, 4.539, 6.388], [9.176, 6.058, 10.378], [3.848, 8.255, 10.712], [3.137, 3.019, 6.685], [5.168, 0.045, 8.229], [8.206, 8.943, 8.556], [1.192, 10.038, 10.088], [0.126, 0.5, 6.315], [1.202, 4.577, 5.796], [2.591, 0.856, 8.101], [4.069, 4.802, 9.648], [9.595, 8.329, 7.977], [6.825, 8.054, 6.238], [4.721, 7.146, 11.456], [2.78, 1.459, 6.6], [4.642, 2.119, 10.11], [8.992, 4.563, 5.994], [8.622, 6.198, 11.905], [10.44, 6.802, 6.003], [2.94, 3.296, 11.715], [10.389, 5.257, 6.476], [1.642, 9.877, 11.656], [3.793, 6.082, 8.613], [0.477, 9.514, 12.771], [9.407, 3.599, 10.06], [8.081, 0.02, 10.981], [3.939, 5.173, 5.5], [8.042, 10.459, 7.99], [7.034, 8.044, 7.867], [0.086, 0.824, 7.927], [4.993, 6.322, 7.569], [9.786, 8.22, 6.362], [7.77, 4.099, 6.984], [8.26, 9.122, 10.142], [9.235, 4.966, 9.203], [5.191, 0.565, 9.81], [6.305, 4.276, 6.325], [5.329, 0.082, 6.606], [10.228, 2.416, 10.751], [7.97, 1.132, 6.879], [10.423, 5.112, 8.111], [2.569, 8.566, 11.661], [5.09, 5.427, 16.887], [0.59, 6.958, 15.758], [5.747, 7.062, 22.469], [7.827, 8.898, 16.844], [9.851, 10.46, 18.945], [4.603, 3.587, 18.836], [4.42, 0.084, 18.612], [0.012, 9.175, 16.846], [8.51, 1.811, 20.706], [1.79, 8.808, 22.095], [4.376, 0.059, 20.996], [2.839, 9.035, 17.564], [9.624, 3.561, 20.996], [6.376, 5.459, 18.453], [5.788, 5.306, 20.513], [9.92, 7.258, 18.708], [5.286, 8.226, 16.473], [7.166, 7.211, 18.678], [8.189, 7.057, 22.521], [2.938, 0.059, 22.52], [3.261, 5.309, 20.707], [9.542, 8.833, 14.643], [0.497, 7.061, 22.467], [1.874, 3.93, 18.612], [5.747, 3.558, 22.47], [0.54, 8.807, 20.51], [2.938, 3.558, 22.523], [1.789, 5.308, 22.095], [8.189, 0.058, 22.519], [7.042, 8.808, 22.096], [2.842, 8.084, 14.726], [1.79, 1.806, 22.095], [1.992, 0.29, 18.736], [0.538, 5.309, 20.509], [9.964, 1.775, 16.923], [3.352, 5.266, 18.116], [8.479, 3.947, 15.055], [3.261, 1.81, 20.706], [8.512, 8.808, 20.706], [8.509, 5.31, 20.705], [6.078, 8.743, 18.189], [7.351, 1.734, 16.823], [4.559, 6.783, 18.932], [1.827, 6.658, 18.443], [8.188, 3.56, 22.523], [5.788, 1.801, 20.513], [4.287, 6.919, 15.421], [0.537, 1.8, 20.511], [1.035, 2.101, 18.248], [9.86, 3.478, 18.823], [7.04, 1.807, 22.097], [1.016, 8.674, 18.502], [1.157, 9.008, 15.066], [0.171, 5.341, 18.442], [8.649, 3.376, 16.925], [9.024, 7.324, 16.429], [4.375, 3.56, 20.999], [6.012, 1.917, 18.42], [2.938, 7.058, 22.52], [5.789, 8.806, 20.513], [2.653, 5.679, 16.11], [9.626, 0.06, 20.994], [7.041, 5.308, 22.097], [3.261, 8.809, 20.706], [0.498, 3.561, 22.465], [4.376, 7.061, 20.996], [5.748, 0.06, 22.469], [0.497, 0.059, 22.467], [2.183, 2.504, 14.18], [8.707, 0.133, 17.38], [7.172, 3.547, 18.475], [9.626, 7.059, 20.994], [0.486, 4.76, 16.5], [1.262, 5.783, 16.032], [3.128, 10.184, 18.22], [8.581, 5.087, 14.322], [1.664, 0.371, 15.085], [8.598, 5.448, 17.435], [8.332, 6.324, 14.891], [7.006, 0.088, 18.624], [2.0, 1.683, 15.299], [2.164, 2.138, 16.568]]}, "structure_after_r2SCAN": {"cell_angstrom": [10.5, 10.5, 28.0], "elements": "O O O O Si O O Si O O O Si O O Si O O Si O O O O O O O O O O Si O Si O Si O O Si O Si O O O O Si O Si O O Si O O Si Si Si O O Si O O O O O Si Si O Si Si O Si Si Si O O O O O O O O O O O Hf Hf O Hf Hf O O O O O O O O O O O O O Hf O Hf O Hf O O O Hf O O O O Hf O O O O O Hf O Hf O Hf Hf Hf Hf Hf Hf Hf Hf O O O Hf Hf O O Hf O O O Hf O Hf O B B B O O O O B O", "tags": "1011110101001111001100110100100110001000100101010101011100000001010010011121111122212121112221212222221212111222111122121121111121221222222211121111111111", "positions_angstrom": [[1.06, 2.136, 9.827], [8.316, 8.392, 5.656], [5.336, 4.412, 11.721], [2.382, 0.781, 12.051], [2.028, 2.322, 12.507], [9.074, 5.202, 12.932], [6.318, 6.711, 5.477], [4.281, 3.63, 10.732], [1.421, 1.264, 5.731], [6.658, 0.66, 10.54], [6.534, 1.057, 6.156], [5.37, 5.598, 6.169], [4.482, 9.765, 10.474], [7.099, 6.37, 11.75], [9.459, 9.066, 13.005], [0.439, 2.634, 12.197], [9.181, 1.003, 5.797], [1.27, 0.757, 9.028], [8.312, 10.102, 12.514], [9.265, 1.127, 10.701], [0.269, 9.429, 5.932], [5.67, 9.144, 5.964], [9.368, 7.7, 12.224], [3.42, 7.504, 9.286], [2.613, 5.385, 7.772], [5.28, 6.189, 13.714], [7.86, 4.992, 8.333], [8.038, 2.604, 7.514], [5.596, 5.98, 12.155], [3.978, 0.631, 5.932], [2.709, 4.539, 6.388], [9.251, 6.119, 10.312], [3.872, 8.259, 10.668], [3.137, 3.019, 6.685], [5.168, 0.045, 8.229], [8.206, 8.943, 8.556], [1.196, 10.024, 10.055], [0.126, 0.5, 6.315], [1.202, 4.577, 5.796], [2.591, 0.856, 8.101], [4.093, 4.81, 9.622], [9.595, 8.329, 7.977], [6.825, 8.054, 6.238], [4.769, 7.145, 11.374], [2.78, 1.459, 6.6], [4.663, 2.13, 10.068], [8.992, 4.563, 5.994], [8.691, 6.314, 11.819], [10.44, 6.802, 6.003], [2.972, 3.329, 11.653], [10.389, 5.257, 6.476], [1.697, 9.893, 11.601], [3.793, 6.082, 8.613], [0.521, 9.597, 12.706], [9.407, 3.623, 10.092], [8.085, 0.055, 10.96], [3.939, 5.173, 5.5], [8.042, 10.459, 7.99], [7.034, 8.044, 7.867], [0.086, 0.824, 7.927], [4.993, 6.322, 7.569], [9.786, 8.22, 6.362], [7.77, 4.099, 6.984], [8.237, 9.143, 10.14], [9.235, 4.966, 9.203], [5.204, 0.576, 9.797], [6.305, 4.276, 6.325], [5.329, 0.082, 6.606], [10.241, 2.425, 10.74], [7.97, 1.132, 6.879], [10.423, 5.112, 8.111], [2.598, 8.567, 11.622], [5.25, 5.529, 16.694], [0.672, 6.984, 15.73], [5.984, 7.182, 22.256], [7.896, 9.154, 16.577], [10.071, 10.685, 18.741], [4.83, 3.727, 18.638], [4.608, 0.125, 18.347], [0.097, 9.236, 16.741], [8.746, 1.93, 20.493], [2.026, 8.927, 21.882], [4.613, 0.179, 20.782], [2.968, 9.144, 17.264], [9.86, 3.68, 20.782], [6.57, 5.549, 18.221], [6.025, 5.425, 20.3], [10.109, 7.347, 18.573], [5.382, 8.382, 16.213], [7.421, 7.322, 18.099], [8.426, 7.176, 22.308], [3.174, 0.178, 22.306], [3.497, 5.429, 20.494], [9.635, 8.879, 14.574], [0.733, 7.18, 22.254], [2.082, 4.01, 18.397], [5.984, 3.678, 22.257], [0.776, 8.926, 20.297], [3.174, 3.678, 22.31], [2.026, 5.428, 21.882], [8.425, 0.178, 22.306], [7.278, 8.927, 21.883], [2.902, 8.085, 14.515], [2.026, 1.926, 21.882], [2.197, 0.333, 18.584], [0.774, 5.429, 20.296], [10.182, 1.875, 16.692], [3.535, 5.36, 17.941], [8.497, 4.079, 14.915], [3.497, 1.93, 20.493], [8.748, 8.928, 20.493], [8.746, 5.429, 20.492], [6.217, 8.898, 17.888], [7.552, 1.852, 16.61], [4.835, 6.927, 18.718], [2.039, 6.765, 18.285], [8.425, 3.68, 22.309], [6.024, 1.92, 20.3], [4.383, 7.004, 15.246], [0.774, 1.919, 20.298], [1.206, 2.148, 18.079], [10.082, 3.562, 18.634], [7.277, 1.926, 21.884], [1.22, 8.748, 18.314], [1.247, 9.019, 14.954], [0.369, 5.424, 18.229], [8.877, 3.479, 16.723], [9.035, 7.462, 16.426], [4.611, 3.679, 20.786], [6.218, 2.033, 18.187], [3.174, 7.178, 22.307], [6.025, 8.926, 20.299], [2.779, 5.752, 15.958], [9.863, 0.179, 20.781], [7.277, 5.428, 21.884], [3.497, 8.928, 20.492], [0.734, 3.68, 22.252], [4.612, 7.18, 20.783], [5.984, 0.179, 22.255], [0.733, 0.178, 22.254], [2.308, 2.505, 14.092], [8.886, 0.282, 17.185], [7.38, 3.649, 18.264], [9.863, 7.179, 20.78], [0.66, 4.714, 16.287], [1.376, 5.802, 15.868], [3.3, 10.26, 17.975], [8.637, 5.256, 14.253], [1.758, 0.375, 14.961], [8.864, 5.494, 17.321], [8.366, 6.462, 14.86], [7.196, 0.236, 18.447], [2.158, 1.662, 15.192], [2.418, 2.079, 16.459]]}, "run_times": ["melt and quench of 2 cells with the learned potential PET-MAD, 64 runs (154 atoms): 2,157 to 5,452 s each on 4 vCPUs (AMD EPYC, Intel Xeon).", "r²SCAN relaxation, 128 runs (154 atoms): 102 to 802 s each on 16 vCPUs (AMD EPYC, Intel Xeon).", "HSE06 single point, 4 runs (154 atoms): 323 to 417 s each on 16 vCPUs (AMD EPYC)."]}